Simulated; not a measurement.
{"formula": "SmPt2Ge2", "space_group": "P4/nmm", "property": "phonon-limited electrical resistivity", "method": {"name": "An attempt at harmonic phonons and their coupling to the electrons by linear response in r²SCAN, without spin–orbit coupling", "program": "our DFT code", "known_error": "In our tests, several metals that have been made had an imaginary phonon in PBEsol, and of the 48 that didn't, three had one in r²SCAN."}, "notes": ["The remaining notes are on the crystal's structure and ground state.", "A real form can lie above another if it is made at high pressure or temperature. DFT can also misrank two forms, as r²SCAN puts rutile above anatase, and hcp Co above bcc.", "Sm is calculated as trivalent, with its 4f electrons held in the core, so their moment and levels are left out. Its PAW file is pslibrary's, regenerated with an added f projector that was set by agreement with VASP.", "The ground state's values with spin–orbit coupling are our DFT code's without it, plus the changes that VASP finds in r²SCAN, since our DFT code can't add it with our PAW files that hold 4f electrons in the core."], "structure": {"origin_choice": 2, "cell": {"a": 4.344, "c": 9.919}, "sites": [["Sm", "2c", 0.25, 0.25, 0.2532], ["Pt", "2a", 0.75, 0.25, 0], ["Pt", "2c", 0.25, 0.25, 0.6228], ["Ge", "2b", 0.75, 0.25, 0.5], ["Ge", "2c", 0.25, 0.25, 0.8692]], "relaxed_in": "r²SCAN", "starting_structure": "a calculated one from the Materials Project"}, "values": {"resistivity_300K_microohm_cm": null}, "ground_state": {"method": "r²SCAN", "program": "our DFT code", "energy_above_hull_meV_per_atom": 13, "magnetic_order_without_4f_moments": "none"}, "notes_on_the_results": {"notes": ["No value is given. In r²SCAN it has an imaginary harmonic phonon, of 5.2i meV at q = (0.25, 0.25, 0.5) in the reciprocal axes of the cell that is given. The crystal may distort, or be held by its atoms' own motion, or the functional may be wrong. In that phonon, Pt has 72% of the atoms' mean square displacement and Ge 28%. That displacement is 100% in the plane of a and b. Of the mean square motion between Pt and its nearest neighbours (Ge), 12% is along the bonds and the rest across them. Spin–orbit coupling is left out, which may matter with Pt.", "The remaining notes are on the crystal's structure and ground state.", "The crystal lies 13 meV per atom above another structure of this formula, one built by analogy with a form of LaPt₂Ge₂, in space group P2_1/c."]}, "run_times": {"this_property": ["Our DFT code, r²SCAN single point, 2 runs (10 atoms): 11 s (64 k-points) and 25 s (486 k-points) on 4 vCPUs (Intel Xeon).", "Our DFT code, r²SCAN relaxation (10 atoms, 196 k-points, 2 steps): 19 s on 4 vCPUs (Intel Xeon).", "Our DFT code, r²SCAN DFPT electron–phonon coupling with its ground state, Boltzmann resistivity and Eliashberg equations, stopped early after an imaginary phonon (10 atoms, 216 k-points, 8-point q-mesh): 8.6 min on 60 vCPUs (Intel Xeon).", "Together these used 8.6 vCPU-hours."]}}